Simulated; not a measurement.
{"material": "TiAl(101) on YTaO₄(010) (M′-fergusonite structure)", "family": "metal films on ceramics with which they would react", "design": {"metal": "TiAl(101)", "substrate": "YTaO4(010)"}, "interface": "TiAl(101) on YTaO₄(010) (M′-fergusonite structure)", "metal_structure": "L1₀", "model": "A clean film on a clean face, at 0 K. It is strained to a common cell with at least six of its atoms to a layer, and never to a smaller one or a multiple of that, even where the two lattices match, so it usually meets the face at many different sites. The work of adhesion is the work to part them, or twice the metal's surface energy if that is less. The contact angle follows from it by the Young–Dupré equation.", "method": "r²SCAN+rVV10 with PAW at 450 eV, in the DFT code. The learned potential PET-MAD searched for the face's reconstruction and the film's placing, and DFT relaxed the lowest that it found, with the ceramic's lower half held and the film's outer layers rigid. There is no dipole correction. Each material's crystal and surface energy, and an insulator's band edges, were calculated once beforehand, and aren't among this design's timed runs.", "check_against_measurements": {"summary": "This method failed its check. On 45 pairs that would react, changes in the work of adhesion were 1.3 J/m² from those of liquid drops, mostly read at second hand, where 0.45 was allowed and predicting none gives 0.94. Under half of the large changes had the right sign. The drops' works were divided by 0.78, for temperature. A real drop lies on the products of its reaction, while this film lies on the unreacted crystal. The angle was not scored, and the height and any barrier are unchecked.", "properties": {}}, "warnings": ["There is no Hubbard U, and no spin unless the metal is a magnet, so electrons that pass to the oxide's cations are poorly described.", "The film is perfectly ordered, and none of its elements is let gather at a face. Its contact angle is only formal."], "work_of_adhesion_J_per_m2": 1.46, "work_to_part_J_per_m2": 1.46, "work_to_part_before_sides_relax_J_per_m2": 2.84, "work_to_part_by_PET_MAD_J_per_m2": 1.15, "given_back_as_sides_relax_J_per_m2": {"film": 0.3, "ceramic": 1.08}, "contact_angle_degrees": 107, "metal_surface_energy_J_per_m2": 2.05, "ceramic_surface_energy_mean_of_both_faces_J_per_m2": 1.03, "first_layer_above_highest_ceramic_atom_angstrom": 1.49, "first_layer_to_nearest_ceramic_atom": {"Al–O": {"least_angstrom": 1.96, "mean_angstrom": 2.66, "film_atoms": 6, "film_atoms_near_the_least": 2, "near_means_within_angstrom": 0.35}, "Al–Y": {"least_angstrom": 2.99, "mean_angstrom": 3.15, "film_atoms": 6, "film_atoms_near_the_least": 5, "near_means_within_angstrom": 0.35}, "Al–Ta": {"least_angstrom": 3.68, "mean_angstrom": 4.06, "film_atoms": 6, "film_atoms_near_the_least": 3, "near_means_within_angstrom": 0.35}, "Ti–O": {"least_angstrom": 1.91, "mean_angstrom": 2.07, "film_atoms": 6, "film_atoms_near_the_least": 6, "near_means_within_angstrom": 0.35}, "Ti–Y": {"least_angstrom": 3.4, "mean_angstrom": 3.74, "film_atoms": 6, "film_atoms_near_the_least": 3, "near_means_within_angstrom": 0.35}, "Ti–Ta": {"least_angstrom": 2.83, "mean_angstrom": 3.16, "film_atoms": 6, "film_atoms_near_the_least": 4, "near_means_within_angstrom": 0.35}}, "in_the_top_angstrom_of_a_cell_of_the_bare_face": "2 O and 1 Y", "area_angstrom2": 80.5, "film_principal_strains": [0.0388, -0.0671], "angle_as_laid_between_film_shortest_in_plane_bond_and_face_shortest_repeat_degrees": 83.6, "k_mesh": [5, 2, 1], "electron_barrier_with_HSE06_edges_eV": 1.12, "ceramic_HSE06_gap_on_its_mesh_eV": 5.75, "barrier_range_over_the_middle_atoms_eV": 0.31, "barrier_definition": "The bulk's HSE06 conduction edge, lined up on the electrostatic potential at the slab's middle atoms, less the slab's r²SCAN+rVV10 Fermi level. The range is the span of those atoms' line-ups. That span is between single sites of a thin, relaxed slab, and isn't the mean's error. In 173 test designs the innermost atoms alone moved the mean by at most about 0.25 eV.", "bulk_HSE06_and_r2SCAN_edges_seconds_on_16_CPUs": 59, "crystals": ["YTaO₄ is indexed in P2/c, with a = 5.103 Å, b = 5.430 Å, c = 5.291 Å, β = 96.4°, as DFT relaxed it. It started from the Crystallography Open Database's entry 1535553, which PET-MAD relaxed first.", "TiAl is indexed in P4/mmm, with a = 2.806 Å, c = 4.057 Å, as DFT relaxed it. It started from the Materials Project's entry mp-1953, which PET-MAD relaxed first."], "structure_relaxed_by_PET_MAD": {"cell_angstrom": [[-5.291, 0.0, 0.0], [1.715, -15.212, 0.0], [0.0, 0.0, 29.89]], "elements": ["O", "O", "O", "O", "O", "O", "Y", "Y", "Y", "Ta", "Ta", "Ta", "O", "O", "O", "O", "O", "O", "O", "O", "O", "O", "O", "O", "Ta", "Ta", "Ta", "Y", "Y", "Y", "O", "O", "O", "O", "O", "O", "O", "O", "O", "O", "O", "O", "Y", "Y", "Y", "Ta", "Ta", "Ta", "O", "O", "O", "O", "O", "O", "O", "O", "O", "O", "O", "O", "Ta", "Ta", "Ta", "Y", "Y", "Y", "O", "O", "O", "O", "O", "O", "Ti", "Ti", "Ti", "Ti", "Ti", "Ti", "Al", "Al", "Al", "Al", "Al", "Al", "Ti", "Ti", "Ti", "Ti", "Ti", "Ti", "Al", "Al", "Al", "Al", "Al", "Al", "Ti", "Ti", "Ti", "Ti", "Ti", "Ti", "Al", "Al", "Al", "Al", "Al", "Al", "Ti", "Ti", "Ti", "Ti", "Ti", "Ti", "Al", "Al", "Al", "Al", "Al", "Al"], "positions_angstrom": [[-1.434, -8.698, 5.5], [-2.006, -3.627, 5.5], [-0.863, -13.768, 5.5], [0.503, -6.514, 5.5], [-0.068, -1.444, 5.5], [1.075, -11.585, 5.5], [-2.825, -10.142, 6.436], [-3.397, -5.071, 6.436], [-3.968, -0.0, 6.436], [-0.466, -7.606, 6.614], [-1.037, -2.536, 6.614], [0.106, -12.677, 6.614], [0.927, -8.824, 7.355], [0.355, -3.753, 7.355], [1.498, -13.894, 7.355], [-1.858, -6.388, 7.354], [-2.429, -1.318, 7.354], [-1.286, -11.459, 7.354], [-4.52, -6.439, 8.155], [-5.092, -1.368, 8.155], [-3.949, -11.51, 8.155], [-1.702, -8.773, 8.156], [-2.273, -3.702, 8.156], [-1.13, -13.844, 8.156], [-3.111, -7.606, 8.85], [-3.683, -2.535, 8.85], [-2.54, -12.676, 8.85], [-0.18, -10.141, 9.198], [-0.751, -5.071, 9.198], [-1.323, -0.0, 9.198], [-2.448, -6.348, 10.042], [-3.02, -1.277, 10.042], [-1.877, -11.418, 10.042], [-3.774, -8.864, 10.042], [-4.345, -3.794, 10.042], [-3.202, -13.935, 10.042], [-1.128, -8.855, 11.017], [-1.672, -3.802, 11.007], [-0.562, -13.938, 10.939], [0.172, -6.339, 11.014], [-0.377, -1.285, 11.008], [0.76, -11.417, 10.932], [-2.849, -10.114, 11.74], [-3.389, -5.072, 11.778], [-3.948, -0.031, 11.744], [-0.485, -7.591, 12.189], [-1.004, -2.553, 12.184], [0.099, -12.675, 12.092], [0.904, -8.76, 12.952], [0.425, -3.65, 12.969], [1.506, -13.845, 12.848], [-1.892, -6.485, 13.011], [-2.385, -1.367, 12.963], [-1.308, -11.512, 12.872], [-4.448, -6.292, 13.602], [-4.945, -1.21, 13.658], [-3.899, -11.368, 13.506], [-1.837, -8.928, 13.677], [-2.303, -3.835, 13.6], [-1.196, -13.971, 13.546], [-3.186, -7.64, 14.35], [-3.59, -2.5, 14.338], [-2.561, -12.675, 14.134], [-0.218, -10.17, 14.629], [-0.73, -5.073, 14.636], [-1.278, 0.014, 14.621], [-2.051, -6.829, 15.725], [-2.142, -2.018, 15.602], [-1.444, -11.993, 15.494], [-4.664, -8.15, 15.54], [-4.76, -3.318, 15.628], [-3.825, -13.292, 15.411], [-3.461, -7.665, 17.216], [-3.894, -12.861, 17.334], [-4.294, -17.823, 17.176], [-6.076, -7.707, 17.178], [-6.484, -12.696, 17.364], [-1.659, -17.858, 17.211], [-2.293, -10.15, 17.471], [-2.749, -15.391, 17.444], [-3.023, -20.45, 17.594], [-4.922, -10.295, 17.641], [-5.423, -15.251, 17.669], [-5.661, -20.326, 17.55], [-3.613, -11.297, 19.795], [-3.994, -16.376, 19.768], [-4.3, -21.456, 19.774], [-6.278, -11.28, 19.804], [-1.357, -16.392, 19.776], [-1.643, -21.436, 19.768], [-2.145, -8.716, 19.682], [-2.479, -13.838, 19.677], [-2.826, -18.874, 19.677], [-4.791, -8.713, 19.702], [-5.125, -13.782, 19.778], [-5.46, -18.86, 19.703], [-3.503, -9.668, 22.082], [-3.813, -14.738, 22.082], [-4.123, -19.809, 22.082], [-6.148, -9.668, 22.082], [-1.167, -14.738, 22.082], [-1.478, -19.809, 22.082], [-2.025, -7.133, 22.082], [-2.335, -12.203, 22.082], [-2.645, -17.274, 22.082], [-4.67, -7.133, 22.082], [-4.98, -12.203, 22.082], [-5.291, -17.274, 22.082], [-3.402, -8.027, 24.39], [-3.712, -13.098, 24.39], [-4.023, -18.168, 24.39], [-6.048, -8.027, 24.39], [-6.358, -13.098, 24.39], [-1.377, -18.168, 24.39], [-2.234, -10.562, 24.39], [-2.545, -15.633, 24.39], [-2.855, -20.703, 24.39], [-4.88, -10.562, 24.39], [-5.19, -15.633, 24.39], [-5.501, -20.703, 24.39]]}, "structure_relaxed_by_DFT": {"cell_angstrom": [[-5.291, 0.0, 0.0], [1.715, -15.212, 0.0], [0.0, 0.0, 29.89]], "elements": ["O", "O", "O", "O", "O", "O", "Y", "Y", "Y", "Ta", "Ta", "Ta", "O", "O", "O", "O", "O", "O", "O", "O", "O", "O", "O", "O", "Ta", "Ta", "Ta", "Y", "Y", "Y", "O", "O", "O", "O", "O", "O", "O", "O", "O", "O", "O", "O", "Y", "Y", "Y", "Ta", "Ta", "Ta", "O", "O", "O", "O", "O", "O", "O", "O", "O", "O", "O", "O", "Ta", "Ta", "Ta", "Y", "Y", "Y", "O", "O", "O", "O", "O", "O", "Ti", "Ti", "Ti", "Ti", "Ti", "Ti", "Al", "Al", "Al", "Al", "Al", "Al", "Ti", "Ti", "Ti", "Ti", "Ti", "Ti", "Al", "Al", "Al", "Al", "Al", "Al", "Ti", "Ti", "Ti", "Ti", "Ti", "Ti", "Al", "Al", "Al", "Al", "Al", "Al", "Ti", "Ti", "Ti", "Ti", "Ti", "Ti", "Al", "Al", "Al", "Al", "Al", "Al"], "positions_angstrom": [[-1.434, -8.698, 5.5], [-2.006, -3.627, 5.5], [-0.863, -13.768, 5.5], [0.503, -6.514, 5.5], [-0.068, -1.444, 5.5], [1.075, -11.585, 5.5], [-2.825, -10.142, 6.436], [-3.397, -5.071, 6.436], [-3.968, -0.0, 6.436], [-0.466, -7.606, 6.614], [-1.037, -2.536, 6.614], [0.106, -12.677, 6.614], [0.927, -8.824, 7.355], [0.355, -3.753, 7.355], [1.498, -13.894, 7.355], [-1.858, -6.388, 7.354], [-2.429, -1.318, 7.354], [-1.286, -11.459, 7.354], [-4.52, -6.439, 8.155], [-5.092, -1.368, 8.155], [-3.949, -11.51, 8.155], [-1.702, -8.773, 8.156], [-2.273, -3.702, 8.156], [-1.13, -13.844, 8.156], [-3.111, -7.606, 8.85], [-3.683, -2.535, 8.85], [-2.54, -12.676, 8.85], [-0.18, -10.141, 9.198], [-0.751, -5.071, 9.198], [-1.323, -0.0, 9.198], [-2.448, -6.348, 10.042], [-3.02, -1.277, 10.042], [-1.877, -11.418, 10.042], [-3.774, -8.864, 10.042], [-4.345, -3.794, 10.042], [-3.202, -13.935, 10.042], [-1.121, -8.866, 10.962], [-1.666, -3.8, 10.949], [-0.546, -13.932, 10.973], [0.183, -6.339, 10.95], [-0.38, -1.278, 10.932], [0.742, -11.422, 10.935], [-2.822, -10.178, 11.782], [-3.375, -5.071, 11.779], [-3.967, 0.005, 11.768], [-0.456, -7.602, 12.144], [-1.004, -2.536, 12.146], [0.116, -12.662, 12.169], [0.958, -8.757, 12.855], [0.421, -3.675, 12.869], [1.508, -13.867, 12.86], [-1.854, -6.474, 12.942], [-2.415, -1.356, 12.881], [-1.3, -11.564, 12.94], [-4.42, -6.317, 13.526], [-5.015, -1.284, 13.521], [-3.872, -11.378, 13.481], [-1.777, -8.892, 13.567], [-2.298, -3.813, 13.52], [-1.25, -13.982, 13.591], [-3.134, -7.665, 14.296], [-3.607, -2.497, 14.275], [-2.603, -12.772, 14.329], [-0.168, -10.16, 14.522], [-0.707, -5.085, 14.522], [-1.325, -0.028, 14.542], [-2.073, -6.682, 15.682], [-2.092, -2.092, 15.527], [-1.728, -11.47, 15.552], [-4.68, -8.138, 15.408], [-4.758, -3.415, 15.486], [-4.337, -13.145, 15.224], [-3.434, -7.835, 17.103], [-3.97, -13.063, 17.092], [-4.287, -17.989, 17.019], [-6.054, -7.881, 16.977], [-6.634, -12.901, 17.035], [-1.654, -18.041, 17.073], [-2.227, -10.322, 17.059], [-2.731, -15.52, 17.117], [-3.008, -20.574, 17.422], [-4.858, -10.398, 17.453], [-5.402, -15.4, 17.487], [-5.659, -20.538, 17.256], [-3.562, -11.429, 19.556], [-3.98, -16.501, 19.546], [-4.292, -21.604, 19.558], [-6.243, -11.44, 19.518], [-1.348, -16.528, 19.545], [-1.626, -21.566, 19.571], [-2.111, -8.888, 19.436], [-2.467, -13.989, 19.427], [-2.815, -19.015, 19.496], [-4.757, -8.858, 19.509], [-5.108, -13.918, 19.567], [-5.446, -19.019, 19.479], [-3.452, -9.81, 21.846], [-3.762, -14.88, 21.846], [-4.073, -19.951, 21.846], [-6.098, -9.81, 21.846], [-1.117, -14.88, 21.846], [-1.427, -19.951, 21.846], [-1.974, -7.275, 21.846], [-2.284, -12.345, 21.846], [-2.595, -17.416, 21.846], [-4.62, -7.275, 21.846], [-4.93, -12.345, 21.846], [-5.24, -17.416, 21.846], [-3.352, -8.169, 24.154], [-3.662, -13.24, 24.154], [-3.972, -18.31, 24.154], [-5.997, -8.169, 24.154], [-6.308, -13.24, 24.154], [-1.327, -18.31, 24.154], [-2.184, -10.704, 24.154], [-2.494, -15.775, 24.154], [-2.805, -20.845, 24.154], [-4.83, -10.704, 24.154], [-5.14, -15.775, 24.154], [-5.45, -20.845, 24.154]]}, "notes_on_the_results": {"warnings": ["By PET-MAD's energies of known phases, these two would react, by 0.19 eV an atom. This is their contact before any new phase has grown."]}, "run_times": ["search of a film's placings with PET-MAD (120 atoms): 145 s on 16 vCPUs (AMD EPYC).", "r²SCAN+rVV10 relaxation of a slab, 5 runs (48 to 120 atoms): 40 to 971 s each on 16 vCPUs (AMD EPYC, Intel Xeon).", "r²SCAN+rVV10 levels of a slab (120 atoms): 151 s on 16 vCPUs (Intel Xeon)."]}